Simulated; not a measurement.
{"formula": "AgCdInF6", "space_group": "P4_2nm", "property": "refractive index and optical absorption", "method": {"name": "r²SCAN by independent particles, moved to HSE06's gap, without excitons, local fields, phonons or spin–orbit coupling", "program": "dft", "known_error": "In our tests on 54 crystals with direct gaps over 1.2 eV, it missed the refractive index measured below the gap by 3% on average, while Abbe numbers were about a quarter too high, and absorption near the edge was often only half the measured."}, "notes": ["The onsets share the error of HSE06's gap. In our tests on 80 compounds of Cu or Ag, HSE06 missed the measured gap by 0.35 eV on average, and was usually too narrow.", "The remaining notes are on the crystal's structure and ground state.", "r²SCAN puts Cu's and Ag's filled d levels too high, so such a compound's gap is typically 1 to 2 eV too narrow, and can close."], "values": {"refractive_index_at_long_wavelengths": 1.54, "electronic_permittivity": 2.36, "refractive_index_at_589_nm": 1.55, "refractive_index_at_589_nm_by_polarisation": {"across c": 1.55, "along c": 1.56}, "birefringence_at_long_wavelengths": 0.018, "birefringence_at_589_nm": 0.018, "abbe_number": 44, "onset_of_direct_absorption_at_1_per_μm_eV": 3.74, "onset_above_band_gap_eV": 0.77, "onset_of_direct_absorption_at_10_per_μm_eV": 6.71, "direct_absorption_at_589_nm_per_μm": 0, "efficiency_of_an_ideal_solar_cell_0.5_μm_thick_by_direct_absorption_percent": 0.9}, "structure": {"cell": {"a": 5.184, "c": 10.43}, "sites": [["Ag", "2a", 0, 0, 0], ["Cd", "2a", 0, 0, 0.3309], ["In", "2a", 0, 0, 0.666], ["F", "4c", 0.1778, 0.1778, 0.5085], ["F", "4c", 0.1997, 0.1997, 0.8084], ["F", "4c", 0.217, 0.217, 0.1795]], "relaxed_in": "r²SCAN", "starting_structure": "a calculated one from the Alexandria database"}, "ground_state": {"method": "r²SCAN", "program": "dft", "energy_above_hull_meV_per_atom": 33, "magnetic_order": "none"}, "notes_on_the_results": {"notes": ["Every transition is moved up by 1.51 eV, which makes the least direct gap 3.14 eV, as in HSE06. The band gap in HSE06 is 2.98 eV, and without phonons nothing is absorbed between the two.", "The transition across r²SCAN's least direct gap, at Γ, is forbidden or nearly so: its Kane energy 2|p|²/m is under 0.01 eV. No transition at that point up to 3.0 eV higher has a mean Kane energy of 1 eV.", "Direct absorption that is under 1 per μm, but can still matter in a thick piece, begins at the least direct gap of 3.14 eV.", "Some polarisation reaches 1 per μm at 3.68 eV, and at 3.90 eV all of them do, a spread of 0.22 eV. By axis, it is first reached at 3.68 eV across c and 3.90 eV along c.", "Sunlight (AM1.5G) offers 2.0 mA/cm² above the band gap of 2.98 eV, of which a film 500 nm thick on a mirror, with no reflection at its front, absorbs 0.4 by direct transitions. With only the radiative loss of a perfect absorber with that gap, a film's efficiency would be 0.9%."]}, "run_times": {"this_property": ["HSE06 single point (18 atoms, 64 k-points): 55 s on 16 vCPUs (Intel Xeon).", "r²SCAN single point with independent-particle optics (18 atoms, 64 k-points, 153 bands, k·p interpolation between the k-points): 1.8 min on 4 vCPUs (Intel Xeon).", "r²SCAN single point with independent-particle optics (18 atoms, 64 k-points, 1 k-point for the optics, 27 empty bands): 41 s on 4 vCPUs (Intel Xeon).", "Together these used 25 vCPU-minutes."]}}